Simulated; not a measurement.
{"formula": "Sc2CoNiGa", "space_group": "Imm2", "property": "magnetic moments under pressure", "method": {"name": "r²SCAN, from cells of slightly less and more volume with the shape and atoms relaxed, at 0 K", "program": "dft", "known_error": "In our tests of r²SCAN on three strongly magnetic metals, the net moment's fall with pressure was within 12% of the measured one in two of them, but three times too small in YFe₂, and in 29 crystals whose d ln m/d ln V was 1 or more, another meta-GGA found no magnetic order in half, and typically differed by a factor of two in the rest."}, "notes": ["The remaining notes are on the crystal's structure and ground state.", "r²SCAN puts the magnetic metals Cr, Fe and Co too low in energy beside many of their compounds, so one that has been made can seem unstable, most of all where that element is among its competing phases."], "caution": "The crystal's structure or ground state is in some doubt; see the notes after the results.", "values": {"log_moment_slope_with_log_volume": null, "hydrostatic_bulk_modulus_GPa": 113}, "structure": {"cell": {"a": 4, "b": 7.554, "c": 5.172}, "sites": [["Sc", "4d", 0, 0.2964, 0], ["Co", "2a", 0, 0, 0.2778], ["Ni", "2a", 0, 0, 0.7329], ["Ga", "2b", 0, 0.5, 0.5078]], "relaxed_in": "r²SCAN", "starting_structure": "a calculated one from the Open Quantum Materials Database"}, "ground_state": {"method": "r²SCAN", "program": "dft", "energy_above_hull_meV_per_atom": 44, "magnetic_order": "antiferromagnetic", "kind_of_order_is_decided_in_this_method": false}, "notes_on_the_results": {"notes": ["With 2% less and more volume (steps of 0.02 in ln V), and the shape and atoms relaxed, in the same magnetic order, the pressure changes by +2.39 and −2.13 GPa, which is a bulk modulus of 113 GPa. Each 1% of volume changes a by 0.22%, b by 0.50% and c by 0.28%.", "The moments are lost when squeezed, so no slope is given. From the squeezed cell to the stretched one, the integral of the spin density's size is 0.000, 0.113 and 0.184 μB per atom.", "The remaining notes are on the crystal's structure and ground state.", "The magnetic order is undecided, since the lowest states are too close to rank with confidence. Only some starts reach its moments, and DFT often gives such a metal moments that the real one lacks, so this one's may not be real."]}, "run_times": {"this_property": ["r²SCAN relaxation in a fixed cell, 11 runs (10 atoms, 576 k-points, spin-polarised): from 26 s (1 step) to 96 s (3 steps) on 16 vCPUs (AMD EPYC), summing to 14 min."]}}